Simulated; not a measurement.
{"formula": "RbAgO", "space_group": "I4/mmm", "property": "spin–orbit splittings at the band edges", "method": {"name": "r²SCAN with spin–orbit coupling", "program": "dft", "known_error": "In our tests on 11 semiconductors with no atom heavier than tellurium, r²SCAN's split-off energies were typically 5% under the measured ones (in Carrier and Wei, arXiv:cond-mat/0403409), while its gaps are usually too narrow, and its spin splittings have had only one test against measurement (Sakano et al., arXiv:1205.3005)."}, "notes": ["The bands, and so the gap, were made self-consistent with spin–orbit coupling, with no atom moved.", "The crystal has an inversion, which with time reversal keeps every level twofold, so no band's spins are split.", "Coordinates of k are in the reciprocal axes of the conventional cell.", "The remaining notes are on the crystal's structure and ground state.", "r²SCAN puts Cu's and Ag's filled d levels too high, so such a compound's gap is typically 0.8 to 1.5 eV too narrow, and can close."], "structure": {"cell": {"a": 10.043, "c": 5.794}, "sites": [["Rb", "8i", 0.3144, 0, 0], ["Ag", "8h", 0.3549, 0.3549, 0], ["O", "8j", 0.2111, 0.5, 0]], "relaxed_in": "r²SCAN", "starting_structure": "a measured one from the Crystallography Open Database"}, "values": {"r²SCAN_gap_without_the_coupling_eV": 1.85, "r²SCAN_gap_with_the_coupling_eV": 1.85, "valence_top_at": "zone-boundary point k = (0.5, 0.5, 0)", "conduction_bottom_at": "Γ", "valence_spin_splitting_meV": 0, "valence_spin_splitting_coefficient_α_eV_Å": 0, "conduction_spin_splitting_meV": 0, "conduction_spin_splitting_coefficient_α_eV_Å": 0}, "ground_state": {"method": "r²SCAN", "program": "dft", "energy_above_hull_meV_per_atom": 0, "magnetic_order": "none"}, "notes_on_the_results": {"notes": ["Without the coupling, neither edge is a threefold level that lies clear of the other bands, so no split-off energy is given."]}, "run_times": {"this_property": ["r²SCAN+SOC single point with band energies (12 atoms, 32 k-points, with a search for the band edges over many further k-points): 9 s on 16 vCPUs (AMD EPYC)."]}}